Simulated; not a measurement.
{"material": "HfO2 with Ba on 3.12% of the cation sites and compensating vacancies on 1.56% of the O sites, as a (111) film at -1% biaxial strain", "wanted": "its permittivity, stiffness and piezoelectric constants", "series": ["Fluorite oxides with 1 Ba on cation sites and 1 anion vacancy, in a cell of 32 formula units, as a (111) film at -1% strain: the host changes", "HfO2 with 1 X on cation sites and 1 anion vacancy, in a cell of 32 formula units, as a (111) film at -1% strain: the element X changes", "HfO2 with 1 Ba on cation sites and 1 anion vacancy, in a cell of 32 formula units, as a (111) film: the strain changes"], "method": "Plane-wave PAW DFT in our DFT code, at 0 K, in a neutral periodic cell of 32 formula units, Hf31BaO63, with a smooth cutoff centred at 570 eV (510 in HSE06). Structures were searched with the learned potential PET-MAD, and relaxed on the forces of r²SCAN+rVV10. The cations are in one fixed quasi-random arrangement. Vacancies and guest anions are on the lowest sites that a search of each stress-free phase found. The search for the tetragonal phase leans against forms in which Hf and Zr lose their eighth bond, so such a form can lie lower. The film is a bulk cell with no surfaces, whose plane is held at this strain from the same composition's stress-free polar phase (positive is tensile). It can stretch and shear out of that plane. The other phases are clamped to that plane, each in the lowest of the orientations that fit it best. One that wasn't found may last in an orientation that fits less well. Values in r²SCAN, PBEsol and LDA are each relaxed again in that functional, on its own lattice. Gaps are between the last filled and the first empty level on four k-points that include Γ, after a search for lower electronic states, and HSE06's are on the r²SCAN+rVV10 structures. Optical permittivities and Born charges are by perturbation theory, on k-points that our DFT code refines. The ions' harmonic response, the stiffness and the Berry phases are by finite differences on the k-point (¼, ¼, ¼).", "definitions": "Permittivities are relative and at fixed strain, stiffnesses are at fixed field, and piezoelectric constants are the proper ones. All are those of one domain, with no part from moving walls, hopping defects or a change of phase. Axes 1, 2 and 3 are x, y and z, which lie along or near each cell's a, b and c. In the polar phase a is the long axis, and c points along the polarisation as counted from the fluorite structure. The tetragonal phase has a cell like the fluorite's, and its fourfold axis is that of its largest shift, which is usually a. d33f is along the normal of the film, with the plane across it clamped. A mean is a third of the trace. Stiffnesses are the slopes of the stress in the strained state, and C13 is that of σ3. The effective polar frequency is that at which one vibration with all the Born charges' strength would give the ions' part of the permittivity. The shifts are means along axis 3, for a field or a strain along it, and linearity is tested only there. Coordinations are Hoppe's effective ones.", "known_errors": ["Mean errors of r²SCAN+rVV10 against measurements at room temperature, with marks that were set beforehand: monoclinic and polar fluorites' static permittivity, 17% on 4 values (mark 25%); bulk yttria-stabilised zirconia's static permittivity, 21% on 4 values (mark 20%) and 44% on 1 change with doping, which misses; doped tetragonal and cubic films' static permittivity, 41% on 6 values (mark 25%), which misses; yttria-stabilised zirconia's optical permittivity, 9% on 1 value (mark 10%).", "For HfO2 and its alloys alone, the sizes were off by these amounts: static permittivity −31 to +145% (8 values).", "For ZrO2 and its alloys alone, the sizes were off by these amounts: static permittivity −11 to +27% (6 values); optical permittivity +9% (1 value).", "Laboratories differ by up to about half on these permittivities. Stiffnesses, piezoelectric constants, strained films and uncompensated vacancies weren't checked against measurements.", "Against denser k-meshes, in one or two doped cells, the semilocal permittivities, stiffnesses and e33 moved by 0.2% at most, and the shears' e by under 2%, but the one k-point splits tetragonal HfO2's two equal principal values by up to 6%.", "In 16 polar cells VASP, along our DFT code's patterns of shifts, differed on average by 2.9% in the ions' part of ε33, 3.7% in e33 and 0.6% in C33.", "In 3 doped hafnias, the standard deviation between two or three quasi-random arrangements was 0 to 2% in the monoclinic phase's mean static permittivity, 1 to 5% in the polar one's, 18 to 39% in the tetragonal one's and 7 to 43% in e33.", "In 5 doped zirconias, the standard deviation between two or three quasi-random arrangements was 0 to 1% in the monoclinic phase's mean static permittivity, 1 to 10% in the polar one's, 2 to 7% in the tetragonal one's and 3 to 32% in e33."], "doubts": ["Some of these results are doubtful; see the notes after them."], "phases": {"polar orthorhombic (Pca2₁)": {"mean_static_permittivity": {"r²SCAN+rVV10": 20.6, "r²SCAN": 21.3, "PBEsol": 21.9, "LDA": 20.8}, "static_permittivity_normal_to_the_film": {"r²SCAN+rVV10": 21.5, "r²SCAN": 22.3, "PBEsol": 22.9, "LDA": 21.6}, "static_permittivity_11_22_33": {"r²SCAN+rVV10": [18.6, 21.4, 21.8], "r²SCAN": [19.2, 22.3, 22.3], "PBEsol": [19.9, 23.2, 22.7], "LDA": [18.9, 22.0, 21.6]}, "mean_optical_permittivity": {"r²SCAN+rVV10": 4.72, "r²SCAN": 4.69, "PBEsol": 5.12, "LDA": 5.15}, "e33_C_per_m2": {"r²SCAN+rVV10": -1.63, "r²SCAN": -1.43, "PBEsol": -1.56, "LDA": -1.8}, "e31_C_per_m2": {"r²SCAN+rVV10": -1.38, "r²SCAN": -1.59, "PBEsol": -1.36, "LDA": -1.16}, "e32_C_per_m2": {"r²SCAN+rVV10": -1.67, "r²SCAN": -1.64, "PBEsol": -1.62, "LDA": -1.63}, "e15_C_per_m2": {"r²SCAN+rVV10": -0.19, "r²SCAN": -0.25, "PBEsol": -0.19, "LDA": -0.12}, "e24_C_per_m2": {"r²SCAN+rVV10": 0.57, "r²SCAN": 0.57, "PBEsol": 0.61, "LDA": 0.63}, "d33f_pm_per_V": {"r²SCAN+rVV10": -2.68, "r²SCAN": -3.01, "PBEsol": -2.75, "LDA": -2.4}, "C11_C22_C33_GPa": {"r²SCAN+rVV10": [415, 385, 381], "r²SCAN": [395, 385, 387], "PBEsol": [394, 368, 365], "LDA": [428, 383, 373]}, "C23_C13_C12_GPa": {"r²SCAN+rVV10": [127, 125, 159], "r²SCAN": [127, 118, 149], "PBEsol": [123, 123, 153], "LDA": [129, 137, 171]}, "C44_C55_C66_GPa": {"r²SCAN+rVV10": [97, 98, 133], "r²SCAN": [95, 91, 128], "PBEsol": [90, 90, 124], "LDA": [95, 99, 134]}, "gap_eV": {"r²SCAN+rVV10": 4.48, "r²SCAN": 4.5, "PBEsol": 3.91, "LDA": 3.88, "HSE06": 5.56}, "lattice_constants_A": {"r²SCAN+rVV10": [5.23, 5.0, 5.049], "r²SCAN": [5.244, 5.015, 5.067], "PBEsol": [5.226, 5.002, 5.048], "LDA": [5.18, 4.961, 5.001]}, "what_explains_them_in_r²SCAN+rVV10": {"angles_deg": [89.3, 89.4, 89.3], "volume_per_cation_site_A3": 33.0, "density_g_per_cm3": 10.502, "by_element": {"Ba": {"coordination": 6.9, "bond_A": 2.581, "bader_charge_e": 1.52, "mean_born_charge_e": 2.87, "shift_against_O_pm_per_MV_per_cm": 0.41, "shift_against_O_pm_per_percent_of_strain": -1.46}, "Hf": {"coordination": 6.7, "bond_A": 2.122, "bader_charge_e": 2.72, "mean_born_charge_e": 5.18, "shift_against_O_pm_per_MV_per_cm": 0.71, "shift_against_O_pm_per_percent_of_strain": -1.14}, "O": {"coordination": 3.3, "bond_A": 2.122, "bader_charge_e": -1.36, "mean_born_charge_e": -2.6}}, "mean_stress_in_the_plane_GPa": -4.3, "anions'_mean_polar_shift_A": 0.298, "vacancies'_and_guest_anions'_sites": [{"what": "anion vacancy", "bonded_sites": ["Ba", "Hf", "Hf"], "nearest_dopant_A": 2.0}], "effective_polar_frequency_per_cm": 312, "ions'_part_of_the_permittivity_33": {"linear": 17.1, "between fields of ±1 MV/cm": 17.1}, "with_the_ions_clamped": {"e33_C_per_m2": 0.58, "C33_GPa": 449}, "ions'_part_of_e33_C_per_m2": {"linear": -2.21, "between strains of ±0.5%": -2.21}}}, "tetragonal (P4₂/nmc)": {"orientation": "It has its fourfold axis at about 55° to the film's normal.", "mean_static_permittivity": {"r²SCAN+rVV10": 29.3, "r²SCAN": 30.9, "PBEsol": 31.7, "LDA": 29.8}, "static_permittivity_normal_to_the_film": {"r²SCAN+rVV10": 32.8, "r²SCAN": 35.7, "PBEsol": 36.4, "LDA": 32.2}, "static_permittivity's_principal_values": {"r²SCAN+rVV10": [24.5, 29.5, 33.8], "r²SCAN": [25.1, 30.9, 36.7], "PBEsol": [26.2, 31.6, 37.4], "LDA": [25.8, 29.9, 33.7]}, "mean_optical_permittivity": {"r²SCAN+rVV10": 4.75, "r²SCAN": 4.73, "PBEsol": 5.16, "LDA": 5.18}, "gap_eV": {"r²SCAN+rVV10": 4.81, "r²SCAN": 4.83, "PBEsol": 4.27, "LDA": 4.24, "HSE06": 6.0}, "lattice_constants_A": {"r²SCAN+rVV10": [5.078, 5.084, 5.104], "r²SCAN": [5.091, 5.099, 5.119], "PBEsol": [5.075, 5.082, 5.101], "LDA": [5.032, 5.037, 5.056]}, "share_of_Hf_and_Zr_with_eight_bonds_of_those_that_vacancies_allow": {"r²SCAN+rVV10": 0.55, "r²SCAN": 0.55, "PBEsol": 0.55, "LDA": 0.59}, "what_explains_them_in_r²SCAN+rVV10": {"angles_deg": [87.8, 90.4, 90.1], "volume_per_cation_site_A3": 32.92, "density_g_per_cm3": 10.529, "by_element": {"Ba": {"coordination": 8.5, "bond_A": 2.617, "bader_charge_e": 1.54, "mean_born_charge_e": 2.79, "shift_against_O_pm_per_MV_per_cm": 0.51}, "Hf": {"coordination": 6.8, "bond_A": 2.135, "bader_charge_e": 2.73, "mean_born_charge_e": 5.25, "shift_against_O_pm_per_MV_per_cm": 0.9}, "O": {"coordination": 3.4, "bond_A": 2.139, "bader_charge_e": -1.37, "mean_born_charge_e": -2.63}}, "mean_stress_in_the_plane_GPa": -3.8, "anions'_mean_tetragonal_shift_along_a_b_c_A": [0.04, 0.15, 0.15], "vacancies'_and_guest_anions'_sites": [{"what": "anion vacancy", "bonded_sites": ["Ba", "Hf", "Hf", "Hf"], "nearest_dopant_A": 2.0}], "effective_polar_frequency_per_cm": 252, "ions'_part_of_the_permittivity_33": {"linear": 23.0, "between fields of ±1 MV/cm": 23.2}}}, "monoclinic (P2₁/c)": {"orientation": "It has its long axis (when stress-free) at about 55° to the film's normal, its twofold axis at about 55° to the film's normal and the normal within its acute angle.", "mean_static_permittivity": {"r²SCAN+rVV10": 21.6, "r²SCAN": 22.1, "PBEsol": 22.3, "LDA": 21.1}, "static_permittivity_normal_to_the_film": {"r²SCAN+rVV10": 19.5, "r²SCAN": 20.0, "PBEsol": 20.4, "LDA": 19.5}, "static_permittivity's_principal_values": {"r²SCAN+rVV10": [15.7, 20.8, 28.3], "r²SCAN": [15.7, 21.5, 29.1], "PBEsol": [16.3, 21.8, 28.8], "LDA": [15.7, 20.6, 27.0]}, "mean_optical_permittivity": {"r²SCAN+rVV10": 4.54, "r²SCAN": 4.51, "PBEsol": 4.92, "LDA": 4.95}, "gap_eV": {"r²SCAN+rVV10": 4.57, "r²SCAN": 4.58, "PBEsol": 3.99, "LDA": 3.98, "HSE06": 5.64}, "lattice_constants_A": {"r²SCAN+rVV10": [5.066, 5.147, 5.378], "r²SCAN": [5.075, 5.161, 5.403], "PBEsol": [5.066, 5.147, 5.378], "LDA": [5.028, 5.104, 5.318]}, "what_explains_them_in_r²SCAN+rVV10": {"angles_deg": [84.3, 87.5, 89.5], "volume_per_cation_site_A3": 34.85, "density_g_per_cm3": 9.945, "by_element": {"Ba": {"coordination": 5.7, "bond_A": 2.535, "bader_charge_e": 1.54, "mean_born_charge_e": 2.9, "shift_against_O_pm_per_MV_per_cm": 0.92}, "Hf": {"coordination": 6.2, "bond_A": 2.11, "bader_charge_e": 2.72, "mean_born_charge_e": 5.16, "shift_against_O_pm_per_MV_per_cm": 0.5}, "O": {"coordination": 3.2, "bond_A": 2.114, "bader_charge_e": -1.36, "mean_born_charge_e": -2.58}}, "mean_stress_in_the_plane_GPa": -0.6, "vacancies'_and_guest_anions'_sites": [{"what": "anion vacancy", "bonded_sites": ["Ba", "Hf", "Hf"], "nearest_dopant_A": 2.1}], "effective_polar_frequency_per_cm": 296, "ions'_part_of_the_permittivity_33": {"linear": 12.5, "between fields of ±1 MV/cm": 12.5}}}}, "changes": {"from": "HfO2 with Ba on 3.12% of the cation sites and compensating vacancies on 1.56% of the O sites, as a (111) film at 0% biaxial strain", "the polar phase's static permittivity normal to the film": {"r²SCAN+rVV10": 0.1, "r²SCAN": 0.1, "PBEsol": 0.1, "LDA": 0.1, "methods_agree_on_the_sign": "too close to tell"}, "the polar phase's e33, in C/m²": {"r²SCAN+rVV10": -0.19, "r²SCAN": -0.12, "PBEsol": -0.19, "LDA": -0.25, "methods_agree_on_the_sign": "yes"}, "the polar phase's d33 with its plane clamped, in pm/V": {"r²SCAN+rVV10": -0.41, "r²SCAN": -0.38, "PBEsol": -0.46, "LDA": -0.48, "methods_agree_on_the_sign": "yes"}, "the tetragonal phase's static permittivity normal to the film, with its fourfold axis at about 55° to the film's normal": {"r²SCAN+rVV10": 4.4, "r²SCAN": 5.6, "PBEsol": 5.6, "LDA": 4.0, "methods_agree_on_the_sign": "yes", "note": "In at least one method the other case's tetragonal cell is far from its pure phase."}, "the monoclinic phase's static permittivity normal to the film, with its long axis (when stress-free) at about 55° to the film's normal, its twofold axis at about 55° to the film's normal and the normal within its acute angle": {"r²SCAN+rVV10": -0.4, "r²SCAN": -0.3, "PBEsol": -0.3, "LDA": -0.2, "methods_agree_on_the_sign": "too close to tell", "note": "In at least one method the other case's monoclinic cell is far from its pure phase."}}, "r²SCAN+rVV10_structure_of_the_polar_phase": {"cell_A": [[10.459, 0.063, 0.057], [0.058, 10.0, 0.057], [0.058, 0.063, 10.097]], "fractional_positions": {"Ba": "0.0079 0.0363 0.0106", "Hf": "0.9800 0.9898 0.5020; 0.0131 0.7600 0.7557; 0.0138 0.7564 0.2500; 0.9835 0.4826 0.9978; 0.9814 0.4962 0.5020; 0.0156 0.2592 0.7387; 0.0110 0.2658 0.2719; 0.7668 0.9864 0.7472; 0.7634 0.9862 0.2493; 0.7382 0.7611 0.0019; 0.7324 0.7588 0.5007; 0.7658 0.4877 0.7507; 0.7640 0.4901 0.2475; 0.7263 0.2559 0.9990; 0.7273 0.2556 0.4977; 0.4821 0.9875 0.9996; 0.4808 0.9878 0.5005; 0.5179 0.7572 0.7516; 0.5159 0.7575 0.2509; 0.4885 0.4949 0.9982; 0.4828 0.4916 0.4977; 0.5176 0.2561 0.7472; 0.5139 0.2561 0.2495; 0.2642 0.9840 0.7523; 0.2644 0.9842 0.2542; 0.2334 0.7539 0.9987; 0.2289 0.7580 0.5016; 0.2659 0.4918 0.7452; 0.2644 0.4904 0.2465; 0.2534 0.2641 0.9880; 0.2356 0.2567 0.4959", "O": "0.8653 0.8508 0.8717; 0.8790 0.8484 0.6240; 0.8686 0.8532 0.3788; 0.8719 0.8380 0.1330; 0.9338 0.5811 0.8181; 0.8130 0.5877 0.5694; 0.9314 0.5839 0.3182; 0.8138 0.5783 0.0635; 0.8705 0.3416 0.8754; 0.8794 0.3542 0.6229; 0.8638 0.3546 0.3785; 0.8870 0.3408 0.1263; 0.9333 0.0851 0.7697; 0.8056 0.0803 0.5502; 0.9363 0.0843 0.3030; 0.7891 0.0882 0.0729; 0.6165 0.8942 0.8770; 0.6292 0.8938 0.6253; 0.6152 0.8924 0.3756; 0.6277 0.8942 0.1264; 0.6833 0.6580 0.8174; 0.5628 0.6599 0.5665; 0.6830 0.6576 0.3189; 0.5665 0.6598 0.0695; 0.6177 0.3946 0.8722; 0.6308 0.3939 0.6237; 0.6145 0.3937 0.3729; 0.6323 0.3923 0.1246; 0.6816 0.1580 0.8160; 0.5601 0.1585 0.5673; 0.6795 0.1597 0.3172; 0.5484 0.1640 0.0628; 0.3713 0.8508 0.8772; 0.3791 0.8518 0.6273; 0.3672 0.8495 0.3779; 0.3845 0.8540 0.1259; 0.4327 0.5888 0.8170; 0.3148 0.5878 0.5667; 0.4305 0.5848 0.3132; 0.3148 0.5819 0.0657; 0.3745 0.3574 0.8681; 0.3824 0.3515 0.6203; 0.3652 0.3528 0.3699; 0.3846 0.3551 0.1205; 0.4259 0.0911 0.8211; 0.3108 0.0860 0.5687; 0.4306 0.0856 0.3178; 0.2920 0.0836 0.0667; 0.1279 0.8825 0.8708; 0.1271 0.8969 0.6255; 0.1152 0.8942 0.3778; 0.1439 0.8714 0.1368; 0.1806 0.6532 0.8192; 0.0633 0.6602 0.5724; 0.1825 0.6556 0.3253; 0.0690 0.6420 0.0756; 0.1230 0.3912 0.8744; 0.1337 0.3933 0.6226; 0.1177 0.4002 0.3754; 0.1296 0.3559 0.1216; 0.1754 0.1546 0.8258; 0.0598 0.1697 0.5478; 0.1810 0.1587 0.3130"}}, "notes_on_the_results": {"doubts": ["In every method the tetragonal cell has distorted with the cell's own period, and only 55 to 59% of the Hf and Zr that could have eight bonds keep them. That can halve its permittivity."]}, "run_times": ["one phase's search with PET-MAD, and its r²SCAN+rVV10 relaxations in our DFT code, 3 runs (95 atoms): 402 to 1,576 s each on 4 vCPUs (AMD EPYC).", "one phase's search with PET-MAD, and its r²SCAN+rVV10 relaxations in our DFT code, 3 runs (95 atoms): 606 to 2,092 s each on 8 vCPUs (AMD EPYC).", "one phase's r²SCAN+rVV10 relaxations in our DFT code as a clamped film, with starts and steps from PET-MAD, 3 runs (95 atoms): 107 to 572 s each on 8 vCPUs (AMD EPYC, Intel Xeon).", "r²SCAN+rVV10 relaxations and responses to fields and strains, for 3 phases, in our DFT code (95 atoms): 3,323 s on 16 vCPUs (AMD EPYC 9R45).", "the phases relaxed again in r²SCAN, in our DFT code, with steps from PET-MAD (95 atoms): 150 s on 8 vCPUs (AMD EPYC).", "r²SCAN relaxations and responses to fields and strains, for 3 phases, in our DFT code (95 atoms): 2,697 s on 16 vCPUs (Intel Xeon 6975P-C).", "the phases relaxed again in PBEsol, in our DFT code, with steps from PET-MAD (95 atoms): 202 s on 8 vCPUs (AMD EPYC).", "PBEsol relaxations and responses to fields and strains, for 3 phases, in our DFT code (95 atoms): 2,961 s on 16 vCPUs (Intel Xeon Platinum 8488C).", "the phases relaxed again in LDA, in our DFT code, with steps from PET-MAD (95 atoms): 353 s on 8 vCPUs (Intel Xeon).", "LDA relaxations and responses to fields and strains, for 3 phases, in our DFT code (95 atoms): 1,512 s on 16 vCPUs (Intel Xeon 6975P-C).", "HSE06 single points in our DFT code, with a search for lower electronic states (95 atoms): 1,603 s on 16 vCPUs (Intel Xeon 6975P-C)."]}